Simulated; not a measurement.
{"formula": "NdMo2SbO9", "space_group": "C2/c", "property": "electric field gradients and quadrupole couplings", "method": {"name": "r²SCAN", "program": "our DFT code", "known_error": "In our tests on 74 crystals, 83 quadrupole couplings of various elements lay typically 10% from the measured ones, and within 25% four times in five, though small ones can be far off."}, "notes": ["The gradients are for atoms at rest. Vzz is the tensor's principal value of largest size. A coupling is the size of eQVzz/h, for the isotope's tabulated quadrupole moment Q (Stone, IAEA, INDC(NDS)-0833, 2021). A site's number counts its element's sites in the structure's order.", "Spin–orbit coupling is left out, which can move the gradients at and beside Sb. In our tests it moved some heavy elements' by next to nothing, and Bi's in Bi₂Se₃ by over half.", "Any hyperfine field from the 4f moments of Nd is left out.", "The remaining notes are on the crystal's structure and ground state.", "Nd is calculated as trivalent, with its 4f electrons held in the core, so their moment and levels are left out. Its PAW file is pslibrary's, regenerated with an added f projector that was set by agreement with VASP.", "The gap in r²SCAN is usually too narrow, but the 4f levels that are left out, above all Pr's and Tb's, can really lie inside a wide gap, and make the real one narrower still.", "The ground state's values with spin–orbit coupling are our DFT code's without it, plus the changes that VASP finds in r²SCAN, since our DFT code can't add it with our PAW files that hold 4f electrons in the core."], "caution": "Some of these results are doubtful; see the notes after them.", "values": {"sites": {"Nd1": {"Vzz_1e21_V_per_m2": null}, "Nd2": {"Vzz_1e21_V_per_m2": null}, "Mo1": {"Vzz_1e21_V_per_m2": 7.85, "asymmetry": 0.23, "isotope": "95Mo", "quadrupole_coupling_size_MHz": 4.18, "highest_NQR_line_MHz": 1.24}, "Mo2": {"Vzz_1e21_V_per_m2": 1.51, "asymmetry": 0.36, "isotope": "95Mo", "quadrupole_coupling_size_MHz": 0.803, "highest_NQR_line_MHz": 0.235}, "Sb": {"Vzz_1e21_V_per_m2": -40.1, "asymmetry": 0.04, "Vzz_axis": "at 38° to its shortest bond (to O)", "isotope": "121Sb", "quadrupole_coupling_size_MHz": 526, "highest_NQR_line_MHz": 158}, "O1": {"Vzz_1e21_V_per_m2": 6.75, "asymmetry": 0.79, "isotope": "17O", "quadrupole_coupling_size_MHz": 4.18, "highest_NQR_line_MHz": 1.14}, "O2": {"Vzz_1e21_V_per_m2": -2.34, "asymmetry": 0.96, "isotope": "17O", "quadrupole_coupling_size_MHz": 1.45, "highest_NQR_line_MHz": 0.385}, "O3": {"Vzz_1e21_V_per_m2": 2.41, "asymmetry": 0.3, "isotope": "17O", "quadrupole_coupling_size_MHz": 1.49, "highest_NQR_line_MHz": 0.44}, "O4": {"Vzz_1e21_V_per_m2": -2.3, "asymmetry": 0.77, "isotope": "17O", "quadrupole_coupling_size_MHz": 1.42, "highest_NQR_line_MHz": 0.392}, "O5": {"Vzz_1e21_V_per_m2": -3.0, "asymmetry": 0.76, "isotope": "17O", "quadrupole_coupling_size_MHz": 1.86, "highest_NQR_line_MHz": 0.511}, "O6": {"Vzz_1e21_V_per_m2": 2.29, "asymmetry": 0.61, "isotope": "17O", "quadrupole_coupling_size_MHz": 1.42, "highest_NQR_line_MHz": 0.4}, "O7": {"Vzz_1e21_V_per_m2": 1.83, "asymmetry": 0.97, "isotope": "17O", "quadrupole_coupling_size_MHz": 1.13, "highest_NQR_line_MHz": 0.301}, "O8": {"Vzz_1e21_V_per_m2": 3.81, "asymmetry": 0.52, "isotope": "17O", "quadrupole_coupling_size_MHz": 2.36, "highest_NQR_line_MHz": 0.675}, "O9": {"Vzz_1e21_V_per_m2": 8.83, "asymmetry": 0.08, "isotope": "17O", "quadrupole_coupling_size_MHz": 5.46, "highest_NQR_line_MHz": 1.64}}}, "structure": {"cell": {"a": 13.111, "b": 14.446, "c": 10.925, "beta": 123.66}, "sites": [["Nd", "4e", 0, 0.1242, 0.25], ["Nd", "4e", 0, 0.674, 0.25], ["Mo", "8f", 0.1547, 0.1055, 0.0279], ["Mo", "8f", 0.2476, 0.1872, 0.6975], ["Sb", "8f", 0.1344, 0.4856, 0.537], ["O", "8f", 0.0182, 0.4433, 0.5994], ["O", "8f", 0.079, 0.0172, 0.9008], ["O", "8f", 0.0861, 0.2114, 0.9417], ["O", "8f", 0.1229, 0.2618, 0.28], ["O", "8f", 0.1413, 0.0863, 0.178], ["O", "8f", 0.1419, 0.1615, 0.5125], ["O", "8f", 0.1807, 0.2658, 0.7557], ["O", "8f", 0.1899, 0.4084, 0.9267], ["O", "8f", 0.206, 0.4199, 0.1966]], "relaxed_in": "r²SCAN", "starting_structure": "a calculated one from the Materials Project"}, "ground_state": {"method": "r²SCAN", "program": "our DFT code", "energy_above_hull_meV_per_atom": 0, "magnetic_order_without_4f_moments": "none"}, "notes_on_the_results": {"notes": ["In 10²¹ V/m², Vzz comes out as +5.95 (asymmetry 0.23) at Nd1 and +4.38 (asymmetry 0.47) at Nd2. That isn't given as a value, since the 4f electrons are frozen as a round shell, which leaves out their own gradient.", "Among the atoms of Sb, Vzz lies along 2 different directions.", "By Löwdin's projections, Sb's p orbital along the axis of Vzz holds 0.84 electrons, and the two across it 0.49 each on average. These counts move charge from anions to cations, so they compare only between sites with like neighbours, and to about 0.03 electron. In our tests such counts followed large changes of a gradient, but not always those of about 10%.", "Where the asymmetry is near 1, Vzz's sign and axis say little."]}, "run_times": {"this_property": ["Our DFT code, r²SCAN single point with electric field gradients (52 atoms, 48 k-points): 30 s on 16 vCPUs (AMD EPYC).", "Our DFT code, r²SCAN single point (52 atoms, 48 k-points): 44 s on 16 vCPUs (AMD EPYC).", "Together these used 20 vCPU-minutes."]}}